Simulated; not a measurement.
{"formula": "Ge3N4", "space_group": "I-43d", "property": "surface energy and band edges", "of": {"face": "(3 1 0)", "terminations": ["Ge, with 2 Ge at 0.27 Å beneath it as cut", "2 Ge, with N at 0.15 Å beneath it as cut"]}, "method": {"name": "r²SCAN on a slab, with HSE06 for the band edges that are marked so", "program": "dft", "known_error": "In our tests on ten faces, ionisation energies were on average 0.4 eV off in HSE06 and 0.8 in r²SCAN, and up to 1.1 and 1.7 too low (MgO), and seven faces' affinities 0.3 and 0.4 eV off on average, and up to 0.9 and 1.2; the surface energy is untested."}, "notes": ["The band edges are the crystal's own, and leave out the face's states in the gap, which either side may hold.", "The cut breaks 13.7 Ge–N (1.85 Å) bonds per nm², for the two new faces together.", "The slab's two sides differ, so its energy and stress are their means, and any pair of numbers is in the order of the terminations.", "The slab is bare and stoichiometric. A learned potential (PET-OMat) chose its cut and starting positions, from which r²SCAN relaxed it, with its middle held. A reconstruction may have been missed.", "The remaining notes are on the crystal's structure and ground state.", "A real form can lie above another if it is made at high pressure or temperature. DFT can also misrank two forms, as r²SCAN puts rutile above anatase, and hcp Co above bcc.", "The gap in r²SCAN is typically 20 to 30% too narrow, by our tests."], "caution": "Some of these results are doubtful; see the notes after them.", "structure": {"cell": {"a": 6.806}, "sites": [["Ge", "12a", 0.375, 0, 0.25], ["N", "16c", 0.2227, 0.2227, 0.2227]], "relaxed_in": "r²SCAN", "starting_structure": "a calculated one from the Alexandria database", "slab": {"atoms": 112, "thickness_A": 17.2, "surface_cell": {"a": 6.81, "b": 11.29, "gamma": 107.5}}}, "values": {"mean_surface_energy_J_per_m2": 2.28, "ionisation_energy_eV": [5.76, 6.14], "electron_affinity_eV": [3.37, 3.75], "ionisation_energy_hse06_eV": [6.18, 6.71], "electron_affinity_hse06_eV": [2.76, 3.29], "filled_surface_states_above_valence_top_eV": 0.52, "empty_surface_states_below_conduction_bottom_eV": 1.48, "mean_tensile_surface_stress_averaged_over_directions_N_per_m": 0.1, "outer_atoms_move_out_from_slab_middle_A": [{"Ge": -0.34}, {"Ge": {"least": -0.33, "greatest": 0.08}}]}, "ground_state": {"method": "r²SCAN", "program": "dft", "energy_above_hull_meV_per_atom": 58, "magnetic_order": "none"}, "notes_on_the_results": {"notes": ["Relaxing forms new N–N bonds of 1.09 Å.", "It moves N atoms by up to 3.4 Å, so the values are of a face that has rearranged, and may no longer end as it was cut.", "The slab has a gap of at most 0.4 eV, because its faces have states of their own or charge passes between them. Moments or a larger reconstruction could widen the gap and lower the energy.", "The face's states suggest that broken Ge–N bonds are left dangling, and a face that rebonds can have a far lower energy and other band edges.", "The remaining notes are on the crystal's structure and ground state.", "The crystal lies 58 meV per atom above another structure of this formula, one from the Materials Project in space group P31c."]}, "run_times": {"this_property": ["The learned potential PET-OMat, first guess at the structure, which DFT may not use (14 atoms): 8 s on 4 vCPUs (AMD EPYC).", "The learned potential PET-OMat, screening and relaxations of candidate slabs, 4 runs (at most 128 atoms): from 2.6 min to 9.2 min (both of those: 1 face) on 16 vCPUs (AMD EPYC), summing to 22 min.", "r²SCAN single point, 24 runs: from 12 s (84 atoms, 4 k-points, cell with vacuum) to 12 min (168 atoms, 30 k-points, cell with vacuum) on 16 vCPUs, summing to 46 min.", "r²SCAN single point, 9 runs: from 17 s (14 atoms, 80 k-points) to 4.0 min (14 atoms, 1,240 k-points) on 4 vCPUs (Intel Xeon), summing to 13 min.", "r²SCAN relaxation in a fixed cell, 6 runs (cell with vacuum): from 23 s (84 atoms, 6 k-points, 7 steps) to 6.0 min (112 atoms, 8 k-points, 21 steps) on 16 vCPUs, summing to 17 min.", "r²SCAN single point with band energies, 3 runs (cell with vacuum): from 1.7 min (140 atoms, 9 k-points, bands at 14 k-points) to 12 min (140 atoms, 6 k-points, bands at 17 k-points) on 16 vCPUs, summing to 15 min.", "r²SCAN single point with band energies (14 atoms, 4×4×4 k-mesh, bands at 1 k-point): 9 s on 4 vCPUs (Intel Xeon).", "HSE06 single point with band energies (14 atoms, 4×4×4 k-mesh, bands at 2 k-points): 39 s on 16 vCPUs (AMD EPYC).", "HSE06 single point, 3 runs (cell with vacuum): from 68 s (84 atoms, 2 k-points) to 2.1 min (70 atoms, 6 k-points) on 16 vCPUs (AMD EPYC), summing to 4.6 min.", "Together these used 29 vCPU-hours.", "These runs were for 7 cuts of its faces together."]}}